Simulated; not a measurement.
{"formula": "TiSn2O6", "space_group": "P4_2/mnm", "property": "Seebeck coefficient against doping and temperature", "of": {"carriers": "holes"}, "method": {"name": "Boltzmann equation at a constant relaxation time, on r²SCAN's bands with spin–orbit coupling", "program": "The DFT code and BoltzTraP2 26.3.1", "known_error": "In our only tests with gaps over 1 eV in r²SCAN, on three oxides and TiCoSb, whose gaps reach 2.2 eV, it fell short of all 14 measured coefficients, typically by a third. Our checks add no k-points between the lines that a note describes, so a value can occasionally be off by several times what they show, above all where many bands cross near an edge, as in a supercell."}, "notes": ["Each mass is that of one parabolic band with as many holes and the same conductivity or Seebeck coefficient.", "The values without an axis are for grains of all orientations side by side.", "While one sign of carrier conducts, the coefficient depends on how the relaxation time changes with energy, and not on its length. The second set of values has scattering in proportion to the density of states, which in doped crystals missed measurements by more, nearly always falling short, and sometimes had the wrong sign.", "The highest power factor is sought among the dopings of 10¹⁷ to 10²¹ per cm³ that give the coefficient the carriers' own sign, and leave the Fermi level within 0.5 eV of the gap.", "Doping only moves the Fermi level in the static crystal's bands, which is crude at 10²¹ per cm³. Phonon drag and polarons are left out, and whether the crystal can be so doped or so heated isn't calculated.", "The remaining notes are on the crystal's structure and ground state.", "The gap in r²SCAN is typically 20 to 30% too narrow, by our tests."], "values": {"net_doping_per_cm3": [1e+18, 1e+19, 1e+20, 1e+21], "seebeck_coefficient_microvolt_per_K": {"300 K": [553, 356, 170, 46], "600 K": [644, 446, 252, 93], "900 K": [701, 502, 307, 135]}, "seebeck_coefficient_with_scattering_by_density_of_states_microvolt_per_K": {"300 K": [504, 308, 128, 15], "600 K": [589, 391, 199, 42], "900 K": [639, 440, 245, 71]}, "seebeck_coefficient_by_axis_microvolt_per_K": {"a": {"300 K": [553, 356, 171, 49], "600 K": [645, 447, 254, 95], "900 K": [701, 503, 308, 134]}, "c": {"300 K": [552, 355, 170, null], "600 K": [640, 442, 248, 89], "900 K": [698, 500, 305, 137]}}, "conductivity_over_relaxation_time_1e18_per_ohm_m_s": {"300 K": [0.017, 0.17, 1.7, 14], "600 K": [0.016, 0.16, 1.5, 13], "900 K": [0.014, 0.14, 1.4, 12]}, "conductivity_over_relaxation_time_by_axis_1e18_per_ohm_m_s": {"a": {"300 K": [0.019, 0.18, 1.8, 15], "600 K": [0.017, 0.17, 1.7, 14], "900 K": [0.015, 0.15, 1.5, 13]}, "c": {"300 K": [0.014, 0.14, 1.4, 11], "600 K": [0.013, 0.13, 1.3, 10], "900 K": [0.011, 0.11, 1.1, 9.4]}}, "fermi_level_below_the_valence_band_top_eV": {"300 K": [-0.1, -0.04, 0.03, 0.2], "600 K": [-0.26, -0.14, -0.01, 0.19], "900 K": [-0.44, -0.26, -0.08, 0.16]}, "conductivity_mass_in_electron_masses": {"300 K": [1.6, 1.6, 1.7, 2.0], "600 K": [1.8, 1.8, 1.8, 2.2], "900 K": [2.0, 2.0, 2.0, 2.4]}, "seebeck_mass_in_electron_masses": {"300 K": [1.6, 1.6, 1.6, 1.5], "600 K": [1.6, 1.6, 1.6, 1.7], "900 K": [1.7, 1.7, 1.7, 1.8]}, "highest_power_factor_over_relaxation_time_1e10_W_per_m_K2_s": {"300 K": 5.0, "600 K": 13, "900 K": 22}, "doping_at_that_power_factor_per_cm3": {"300 K": 2e+20, "600 K": 4e+20, "900 K": 8e+20}, "seebeck_coefficient_at_that_power_factor_microvolt_per_K": {"300 K": 136, "600 K": 146, "900 K": 147}, "gap_of_these_bands_eV": 2.23}, "structure": {"cell": {"a": 4.704, "c": 9.383}, "sites": [["Ti", "2a", 0, 0, 0], ["Sn", "4e", 0, 0, 0.3338], ["O", "4f", 0.2971, 0.2971, 0], ["O", "8j", 0.3089, 0.3089, 0.3395]], "relaxed_in": "r²SCAN", "starting_structure": "a calculated one from the Open Quantum Materials Database"}, "ground_state": {"method": "r²SCAN", "program": "dft", "energy_above_hull_meV_per_atom": 33, "magnetic_order": "none"}, "notes_on_the_results": {"notes": ["The bands have a gap of 2.23 eV, against a gap of 2.23 eV without spin–orbit coupling.", "Within 0.3 eV of their top, the valence bands have maxima at Γ (one valley).", "The sums count the calculated bands' states within 1.2 eV of the band edges, with BoltzTraP2's limit on the Fermi function's argument (fd._FD_XMAX) set to 60. For the second set, our script finds the mean squared velocity at each energy in bins of 0.005 meV, on up to eight randomly shifted k-meshes.", "BoltzTraP2 interpolated the bands from 239 k-points that symmetry leaves distinct, and misses further points near the edges by about 1 meV. The crystal's lattice planes lie up to 9.4 Å apart, so each k-point near a band edge was put on a line of 12 across the zone, at right angles to those planes. As a check, the sums were repeated with lines of half as many, and with a Fourier series that is smoother from one line to the next, each time with other random shifts. That changes the given tables of Seebeck coefficients and conductivities by 5% or less, with a coefficient's size taken as at least 86 μV/K and at most 500. Any that it changes by over 5%, or doesn't give, is null, as is an axis's coefficient wherever its conductivity is. So is any mass or power factor that rests on one, or itself changes by over 10%, or whose best doping isn't settled."]}, "run_times": {"this_property": ["r²SCAN+SOC single point with band energies, 3 runs (18 atoms, 75 k-points): from 13 s (bands at 23 k-points) to 18 s (bands at 51 k-points) on 16 vCPUs (AMD EPYC), summing to 45 s.", "r²SCAN+SOC single point with band energies (18 atoms, 75 k-points, bands at 165 k-points): 2.2 min on 16 vCPUs (Intel Xeon).", "BoltzTraP2, band interpolation and Boltzmann transport, 3 runs (18 atoms, 15 bands): from 26 s (165 irreducible k-points) to 27 s (239 irreducible k-points) on 4 vCPUs (AMD EPYC), summing to 79 s.", "BoltzTraP2, band interpolation and search for valleys (18 atoms, 15 bands, 80 irreducible k-points): 3 s on 4 vCPUs (AMD EPYC).", "Together these used 53 vCPU-minutes."]}}